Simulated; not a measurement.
{"formula": "Y3Ni2CuAl3", "space_group": "P-62m", "property": "relaxed structure and formation energy", "method": {"name": "r²SCAN", "program": "dft", "known_error": "On alloys and other crystals with few anions or none in our tests, it missed measured formation enthalpies by 0.05 eV per atom and volumes by 1.5% on average. Its competing phases and elements may have used any of our builds. Put on one zero, their energies agreed within 0.13 meV per atom in nine of ten, but about one magnetic run in fifty ended in another state."}, "notes": ["The hull is built from a list of measured and predicted phases of these elements, in the same method. Most of those were relaxed by a learned potential and then loosely by DFT, which in a few left the potential's cell as it was.", "In our tests the cohesive energies of 22 transition metals missed by 0.4 eV per atom on average, and a compound carries its elements' errors in proportion.", "The states at the Fermi level are averaged over about 0.1 eV.", "The formation energy is relative to hcp Y (ferromagnetic in r²SCAN, unlike the real metal; the moments lower that metal by about 40 meV per Y atom), ferromagnetic fcc Ni, fcc Cu and fcc Al.", "Our list of phases has no other structure of this formula, so none was compared."], "structure": {"cell": {"a": 6.935, "c": 3.955}, "sites": [["Y", "3f", 0.419, 0, 0], ["Ni", "2d", "1/3", "2/3", 0.5], ["Cu", "1a", 0, 0, 0], ["Al", "3g", 0.7631, 0, 0.5]], "relaxed_in": "r²SCAN", "before_relaxation": {"source": "a calculated one from the Open Quantum Materials Database", "space_group": "P-62m", "cell": {"a": 7.001, "c": 3.989}, "sites": [["Y", "3f", 0.4186, 0, 0], ["Ni", "2d", "1/3", "2/3", 0.5], ["Cu", "1a", 0, 0, 0], ["Al", "3g", 0.7599, 0, 0.5]]}}, "values": {"formation_energy_eV_per_atom": -0.543, "energy_above_hull_meV_per_atom": 17, "cohesive_energy_eV_per_atom": 4.58, "band_gap_eV": 0.0, "states_at_fermi_level_per_eV_per_atom": 0.61, "unenhanced_sommerfeld_coefficient_mJ_per_K2_per_mol_of_atoms": 1.43, "density_g_per_cm3": 5.33, "volume_Å3_per_atom": 18.3, "magnetic_order": "none", "dimensions_of_bonding": 3, "is_polar": false, "nearest_neighbours_Å": {"Cu–Al": 2.57, "Ni–Al": 2.71, "Y–Ni": 2.87}, "neighbours": {"Y": "4 Ni at 2.87 Å, 1 Cu at 2.91 Å, 6 Al (2 at 3.10 and 4 at 3.21 Å) and 4 Y at 3.60 Å", "Ni": "3 Al at 2.71 Å and 6 Y at 2.87 Å", "Cu": "6 Al at 2.57 Å and 3 Y at 2.91 Å", "Al": "2 Cu at 2.57 Å, 2 Ni at 2.71 Å, 2 Al at 2.84 Å and 6 Y (2 at 3.10 and 4 at 3.21 Å)"}, "shortest_distances_of_other_pairs_Å": {"Ni–Ni": 3.96, "Cu–Cu": 3.96}, "lowest_mixture_of_other_formulas": [{"formula": "Y3NiCu2Al3", "space_group": "P-62m", "share_of_atoms": 0.5, "formation_energy_eV_per_atom": -0.523, "structure_is_from": "OQMD"}, {"formula": "YNiAl", "space_group": "Pnma", "share_of_atoms": 0.5, "formation_energy_eV_per_atom": -0.598, "structure_is_by_analogy": true}], "energy_above_that_mixture_meV_per_atom": 17}, "notes_on_the_results": {"notes": ["DFT reaches this structure both by itself and after a learned potential has taken the relaxation's first steps. No distortion of lower symmetry was looked for, except any that an order of spins or orbitals brings, so the crystal may be unstable against one.", "No lower state came from starting with parallel or opposed spins."]}, "run_times": {"relaxation_and_ground_state": ["The learned potential PET-OMat, first guess at the structure, which DFT may not use (9 atoms): 9 s on 4 vCPUs (AMD EPYC).", "r²SCAN single point, 12 runs: from 5 s (9 atoms, 225 k-points, light settings) to 30 s (9 atoms, 96 k-points, spin-polarised) on 4 vCPUs, summing to 2.9 min.", "r²SCAN single point (18 atoms, 162 k-points, spin-polarised, light settings): 17 s on 16 vCPUs (AMD EPYC).", "r²SCAN relaxation, 2 runs (9 atoms): 24 s (112 k-points, 5 steps) and 36 s (270 k-points, 7 steps) on 4 vCPUs (Intel Xeon).", "r²SCAN relaxation (9 atoms, 637 k-points, 8 steps): 20 s on 16 vCPUs (Intel Xeon).", "r²SCAN single point with band energies (9 atoms, 360 k-points, bands at 144 k-points): 14 s on 16 vCPUs (AMD EPYC).", "Together these used 30 vCPU-minutes."]}}